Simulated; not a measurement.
{"formula": "Bi2MgO6", "space_group": "P4_2/mnm", "property": "vacancy", "of": {"defect": "Bi vacancy", "charge": 0}, "method": {"name": "r²SCAN supercell, relaxed in a fixed cell", "program": "dft", "known_error": "In 25 pure metals the vacancy's energy was 0.3 eV from the measured one on average and up to 1.1 eV off, and five vacancies other than O's in compounds with a gap were 0.2 to 1.1 eV too low; no alloy or metallic compound was checked, and of magnetic compounds only two oxides, whose O vacancies were 0.3 and 0.9 eV too high."}, "notes": ["Only the neutral defect was calculated, though in a crystal with a gap a charged one may cost less.", "The values leave out spin–orbit coupling.", "The remaining notes are on the crystal's structure and ground state.", "The ground state's two gaps alone don't show whether spin–orbit coupling has inverted the bands."], "caution": "The crystal's structure or ground state is in some doubt; see the notes after the results.", "structure": {"cell": {"a": 4.843, "c": 9.762}, "sites": [["Bi", "4e", 0, 0, 0.333], ["Mg", "2a", 0, 0, 0], ["O", "4f", 0.3035, 0.3035, 0], ["O", "8j", 0.3075, 0.3075, 0.3344]], "relaxed_in": "r²SCAN", "starting_structure": "a calculated one from the Materials Project"}, "values": {"formation_energy_with_its_atom_put_in_its_element_eV": null, "element_as": null, "change_of_net_moment_muB": null}, "ground_state": {"method": "r²SCAN", "program": "dft", "energy_above_hull_meV_per_atom": 14, "magnetic_order": "none"}, "notes_on_the_results": {"notes": ["Its energy isn't settled. The electrons or holes that it frees crowd the bands of so small a supercell, which can make its energy far too high. In a supercell of 90 atoms that repeats every 10.8 Å, the calculation gave 7.77 eV for the vacancy, against rhombohedral Bi (space group R-3m). That is after 1.17 eV was taken off, by an estimate, for electrons or holes that crowd the bands. The cell's net moment changed by 1.05 μB. A lone vacancy's energy in this crystal may be very different, so nothing here counts as a value. A learned potential (PET-OMat) gave DFT its first guess. Four further starting structures for DFT had a new bond between two of the vacancy's anions. Those gave no clearly lower form.", "The remaining notes are on the crystal's structure and ground state.", "In r²SCAN, a gap as narrow as this crystal's is often half the real one, or less."]}, "run_times": {"this_property": ["The learned potential PET-OMat, relaxations of a supercell with a vacancy (89 atoms, 1 defect position): 1.9 min on 16 vCPUs (AMD EPYC).", "r²SCAN relaxation in a fixed cell, 13 runs (12 k-points): from 60 s (90 atoms, 5 steps) to 5.8 min (89 atoms, spin-polarised, 12 steps) on 16 vCPUs (AMD EPYC), summing to 49 min.", "r²SCAN single point, 14 runs (89 atoms, spin-polarised): from 75 s (12 k-points) to 6.2 min (48 k-points) on 16 vCPUs, summing to 35 min.", "r²SCAN single point, 2 runs (18 atoms): 15 s (60 k-points) and 49 s (240 k-points) on 4 vCPUs (AMD EPYC).", "Together these used 23 vCPU-hours.", "Its runs, timed or not, include those on the perfect crystal, but not any shared ones behind its element's energy."]}}